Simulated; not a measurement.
{"property": "migration barrier of a dopant or an impurity", "host": "Au", "host_structure": "fcc", "guest": "He", "defect": "interstitial He", "definition": "The highest point of the lowest path that was found on which the guest can travel without end in at least one direction, counted from the defect's lowest form (a form is a relaxed local minimum). As for diffusion in equilibrium, the path needn't pass through that form, though a guest that starts there has to get out of it first. The guest may take a host atom's site while that atom stays beside it (within 3.3 Å for the lowest form, unless the path has a lower one, and about 4.7 Å on the way). It leaves out the energy to form the defect, and any trapping at others.", "method": "Plane-wave PAW DFT in our DFT code, on the host's r²SCAN lattice, with the supercell fixed and all atoms free. Forms were relaxed from many starts and joined by climbing-image elastic bands, in r²SCAN at 420 eV, in 108 sites with 2×2×2 k-points. In all it took 12 relaxations and 10 bands in r²SCAN. r²SCAN's barrier is from single points on the deciding structures, at 520 eV with 4×4×4 k-points. It has no spin polarisation. There is no zero-point, thermal, spin–orbit or added dispersion term.", "known_errors": "r²SCAN missed 13 measured barriers of H, C, N and O in elemental metals by 0.18 eV on average (at worst 0.60 too high). No compound was checked. The search can miss a lower form or path. A second one, with other random starts and twice the effort, moved 3 of 97 barriers by over 0.1 eV. VASP, on the same structures, came within 0.02 eV of 18 r²SCAN barriers of closed-shell defects in hosts with a gap, on average, and 0.11 at worst.", "doubts": ["Some of these results are doubtful; see the notes after them."], "migration_barrier_eV": {"r2SCAN": 0.06}, "r2SCAN_barrier_is_for_travel": "in all three dimensions", "directions": {"about": "These are r²SCAN's as relaxed, and those by extent count from form A. Directions and planes are in the conventional cell, and stand for their equivalents, which together may span more dimensions than one path does. All but the lowest had a lighter search, and so are upper bounds.", "r2SCAN_barriers_by_extent_of_travel_eV": {"in all three dimensions": 0.14}}, "path": {"about": "Structures and energies here are r²SCAN's as relaxed, before the final single points, and energies count from form A. A letter stands for all of a form's copies by symmetry, and a hop may be taken either way. Up to five of the lowest forms are listed, with those on the path. Other atoms than those named may lie well off their sites.", "forms": {"A": {"r2SCAN_energy_eV": 0.0, "is": "He between the sites. Nearest to the guest are 6 Au at 2.33 to 2.41 Å."}, "B": {"r2SCAN_energy_eV": 0.09, "is": "He between the sites. Nearest to the guest are 4 Au at 2.27 Å."}}, "hops": [{"hop": 1, "between": ["A", "A"], "largest_moves": "He by 2.8 Å", "r2SCAN_energies_along_it_eV": [0.0, 0.01, 0.1, 0.14, 0.11, 0.1, 0.14, 0.1, 0.02, 0.0], "is_the_highest": true}], "a_sequence_of_hops_that_repeats": [1], "at_the_highest_saddle": "Nearest to the guest are 3 Au at 2.20 Å and 1 Au at 2.59 Å."}, "r2SCAN_as_relaxed_by_sites_in_the_supercell_eV": {"108": 0.14}, "structures": {"about": "The cells are the host's r²SCAN ones. The atoms are those within 4.5 Å of the guest, in Å from it, as r²SCAN relaxed them. The saddle needn't lie beside the lowest form.", "space_group": "Fm-3m (225)", "conventional_cell_ang": [[4.125, 0.0, 0.0], [0.0, 4.125, 0.0], [0.0, 0.0, 4.125]], "supercell_ang": [[0.0, 0.0, 12.374], [12.374, 0.0, 0.0], [0.0, 12.374, 0.0]], "lowest_form": ["He 0.00 0.00 0.00", "Au -0.02 2.33 0.00", "Au 2.36 -0.12 0.00", "Au -0.02 -0.12 2.37", "Au -0.03 -0.12 -2.37", "Au -2.38 -0.12 -0.01", "Au -0.03 -2.41 -0.01", "Au 1.98 1.90 1.99", "Au 1.98 1.90 -2.00", "Au -2.02 1.90 2.00", "Au -2.02 1.90 -2.01", "Au 2.00 -2.12 2.01", "Au 2.00 -2.12 -2.02", "Au -2.04 -2.12 2.02", "Au -2.04 -2.12 -2.02"], "highest_saddle": ["He 0.00 0.00 0.00", "Au 1.83 -0.87 -0.86", "Au -0.87 1.83 -0.86", "Au -0.86 -0.86 1.83", "Au 1.49 1.49 1.50", "Au -0.63 -0.63 -2.69", "Au -0.63 -2.69 -0.63", "Au -2.69 -0.63 -0.63", "Au 1.38 1.38 -2.64", "Au 1.38 -2.65 1.38", "Au -2.65 1.38 1.38", "Au 3.47 1.43 -0.63", "Au 1.43 3.47 -0.63", "Au 3.47 -0.63 1.43", "Au -0.63 3.47 1.43", "Au 1.43 -0.63 3.48", "Au -0.63 1.43 3.48", "Au 1.38 -2.78 -2.78", "Au -2.78 1.38 -2.78", "Au -2.78 -2.78 1.39"]}, "notes_on_the_results": {"doubts": ["The final single points moved r²SCAN's barrier by -0.08 eV, so it depends on the k-points, or on which electronic state a run finds."]}, "warnings_in_any_run_including_those_set_aside": {"cutoff_below_recommended": "The cutoff of 520 eV is below the recommended 700 eV.", "neb_end_point": "The last end point is at least 0.094 eV higher than another geometry on the same side of the energy maximum, so the barrier from this end point is underestimated."}, "run_times": ["a stretch of the search, which is many r²SCAN relaxations and elastic bands, in our DFT code, 2 runs (109 atoms): 3,534 to 6,349 s each on 32 vCPUs (AMD EPYC).", "r²SCAN single point, at the higher cutoff and on the finer mesh, in our DFT code, 3 runs (109 atoms): 532 to 584 s each on 16 vCPUs (AMD EPYC)."]}